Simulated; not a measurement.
{"formula": "PdPt2As", "space_group": "Cmcm", "property": "orbital make-up of the electronic states", "method": {"name": "r²SCAN, with Löwdin's projections of the states", "program": "our DFT code", "known_error": "In our tests on 61 crystals, our DFT code and VASP agreed within 0.05 eV on a centre and 1 point on a share nine times in ten, but another choice of orbitals often changes a share by 10 to 60% of itself, and typically moves a centre by 0.1 eV, or by 0.3 for an early metal's d and 0.7 for a metal's p."}, "notes": ["Our DFT code projects the states on free atoms' orbitals, made orthogonal by Löwdin's method, and our own script averages over energy, so counts and shares are approximate.", "A shell's centre is the mean energy of the middle 80% of its filled states, over all its element's atoms, and its marks are the means around their 10% and 90% points. Its count includes its share of the bonds, so a formally empty shell has one too.", "Energies are from the Fermi level, and states are counted down to −12 eV, or −17 for As 4s and As 4p. A shell may have gaps between its marks, so its centre is a mean and needn't be a level. Weight in a distant band can pull a mark far out, and the centre too.", "Densities of states are of both spins, and are converged to about 5%, except beside narrow peaks and in dips. Those at the Fermi level are averaged over about 0.1 eV, so beside a steep edge they take in its tail.", "The rest of the states lies in shells that aren't named, such as most elements' outer s, or in no orbital, as between the atoms. Most metals' empty p shells aren't projected on, so their neighbours' counts and shares take in part of that weight.", "These states are calculated without spin–orbit coupling, which would split Pt 5d."], "values": {"filled_shells": {"Pd 4d": {"electrons_per_atom": 9.3, "centre_eV": -2.65, "lower_mark_eV": -4.9, "upper_mark_eV": -1.1}, "Pt 5d": {"electrons_per_atom": 8.9, "centre_eV": -3.51, "lower_mark_eV": -5.9, "upper_mark_eV": -1.2}, "As 4s": {"electrons_per_atom": 1.6, "centre_eV": -12.57, "lower_mark_eV": -13.8, "upper_mark_eV": -3.7}, "As 4p": {"electrons_per_atom": 3.3, "centre_eV": -5.86, "lower_mark_eV": -7.6, "upper_mark_eV": -1.7}}, "states_at_the_fermi_level_per_eV_per_atom": 0.33, "mean_states_per_eV_per_atom_in_ranges_from_the_fermi_level": {"−1.5 to 0 eV": 0.86, "−0.3 to 0 eV": 0.34, "0 to 0.3 eV": 0.33, "0 to 1.5 eV": 0.39}, "shares_at_the_fermi_level_percent": {"Pt 5d": 42, "Pd 4d": 20, "As 4p": 17, "As 4s": 8, "the rest": 14}, "states_at_the_fermi_level_per_eV_per_atom_of_its_element": {"Pd 4d": 0.27, "Pt 5d": 0.28, "As 4s": 0.1, "As 4p": 0.22}}, "structure": {"cell": {"a": 3.699, "b": 10.219, "c": 6.801}, "sites": [["Pd", "4c", 0, 0.0297, 0.25], ["Pt", "8f", 0, 0.3659, 0.0167], ["As", "4c", 0, 0.7927, 0.25]], "relaxed_in": "r²SCAN", "starting_structure": "a calculated one from the Alexandria database"}, "ground_state": {"method": "r²SCAN", "program": "our DFT code", "energy_above_hull_meV_per_atom": 58, "magnetic_order": "none"}, "notes_on_the_results": {"notes": ["Within 1.5 eV of the Fermi level the density of states, per eV and atom and averaged over about 0.1 eV, is highest (1.69) at the lower end of that range. Within 1.5 eV of the Fermi level it is lowest (0.33) at +0.20 eV."]}, "run_times": {"this_property": ["Our DFT code, r²SCAN single point with density of states (8 atoms, 500 k-points, 3,610-point k-mesh for the density of states): 31 s on 16 vCPUs (AMD EPYC)."]}}